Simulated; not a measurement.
{"formula": "TiPd2Zn", "space_group": "I4/mmm", "property": "Bader charges", "method": {"name": "r²SCAN, with Bader's analysis of the density", "program": "our DFT code", "known_error": "In our tests on over 100 crystals, our DFT code's and VASP's mean charges of an element differed by 0.01 e in the median, and by about 0.3 e at most, in perchlorates, where our DFT code's match a calculation with all the electrons."}, "notes": ["A Bader charge is not an oxidation state: in a salt it's usually smaller, and in an alloy it also counts how the atoms share the space.", "Our own script averages the atoms' charges, and gives any maximum of the density on a bond between two like atoms of a non-metal or metalloid to those atoms.", "Electrons between the atoms, as in an electride, count as an atom's unless the density has a maximum there."], "caution": "The crystal's structure or ground state is in some doubt; see the notes after the results.", "values": {"mean_charges_e": {"Ti": 1.49, "Pd": -0.81, "Zn": 0.13}, "mean_basin_volumes_Å3": {"Ti": 9.8, "Pd": 17.9, "Zn": 12.6}}, "structure": {"cell": {"a": 3.953, "c": 7.437}, "sites": [["Ti", "2a", 0, 0, 0], ["Pd", "4d", 0, 0.5, 0.25], ["Zn", "2b", 0, 0, 0.5]], "relaxed_in": "r²SCAN", "starting_structure": "a calculated one from the Alexandria database"}, "ground_state": {"method": "r²SCAN", "program": "our DFT code", "energy_above_hull_meV_per_atom": 0, "magnetic_order": "none"}, "notes_on_the_results": {"notes": ["The remaining notes are on the crystal's structure and ground state.", "Learned potentials relaxed some other structures of this formula and put them higher, and DFT didn't calculate them, so one may still be lower."]}, "run_times": {"this_property": ["Our DFT code, r²SCAN single point with Bader charges (4 atoms, 3,456 k-points): 21 s on 4 vCPUs (AMD EPYC)."]}}